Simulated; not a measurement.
{"series": "Ions by the loss of X from Si(NMe2)3X, in the gas", "what_changes": "the ligand X", "about": "These values are gathered from the members' own records, and the series may have further members that aren't given here. A pair of members is compared in the methods that have both. The methods disagree on it if two put it in opposite orders, each by more than any stated margin, and it's otherwise too close to tell if one is within that margin. Signs are counted likewise. A percentage is null where the mean size is within the margin. Agreement between methods doesn't show that they're right.", "quantities": [{"quantity": "the threshold at 0 K of dissociative attachment, with the electron on what is lost, in eV", "methods_and_checks": ["A threshold is the least energy that an electron has to bring for the parts at rest, with no barrier or resonance calculated, and a negative one means that the step gives out energy. Single points in PySCF, in a triple-zeta basis with diffuse functions (quadruple zeta for CCSD(T)), on ωB97X-D3(BJ) structures, with a shared spin–orbit shift and, unless the value is vertical, zero-point energy. A member may never have been made. Each ion has the lowest form that any start reached. Other isomers weren't searched for, and may lie lower. Thresholds of attachment aren't checked against measurements."], "members": [{"member": "e⁻ + SiH(NMe2)3 → Si(NMe2)3 + H⁻ (X = H)", "ωB97M-V": 3.29, "PBE0-D3(BJ)": 3.2, "r²SCAN-D4": 3.08, "B2GP-PLYP-D3(BJ)": 3.41}, {"member": "e⁻ + SiMe(NMe2)3 → Si(NMe2)3 + CH3⁻ (X = Me)", "ωB97M-V": 3.99, "PBE0-D3(BJ)": 3.85, "r²SCAN-D4": 3.69, "B2GP-PLYP-D3(BJ)": 3.9}, {"member": "e⁻ + SiEt(NMe2)3 → Si(NMe2)3 + C2H5⁻ (X = Et)", "ωB97M-V": 4.08, "PBE0-D3(BJ)": 3.94, "r²SCAN-D4": 3.78, "B2GP-PLYP-D3(BJ)": 4.01}, {"member": "e⁻ + Si(GeH3)(NMe2)3 → Si(NMe2)3 + GeH3⁻ (X = GeH3, germyl)", "ωB97M-V": 1.62, "PBE0-D3(BJ)": 1.55, "r²SCAN-D4": 1.39, "B2GP-PLYP-D3(BJ)": 1.74}, {"member": "e⁻ + SiF(NMe2)3 → Si(NMe2)3 + F⁻ (X = F)", "ωB97M-V": 3.74, "PBE0-D3(BJ)": 3.52, "r²SCAN-D4": 3.53, "B2GP-PLYP-D3(BJ)": 3.61}, {"member": "e⁻ + SiCl(NMe2)3 → Si(NMe2)3 + Cl⁻ (X = Cl)", "ωB97M-V": 1.63, "PBE0-D3(BJ)": 1.47, "r²SCAN-D4": 1.37, "B2GP-PLYP-D3(BJ)": 1.55}, {"member": "e⁻ + SiBr(NMe2)3 → Si(NMe2)3 + Br⁻ (X = Br)", "ωB97M-V": 1.18, "PBE0-D3(BJ)": 1.04, "r²SCAN-D4": 0.92, "B2GP-PLYP-D3(BJ)": 1.13}, {"member": "e⁻ + SiI(NMe2)3 → Si(NMe2)3 + I⁻ (X = I)", "ωB97M-V": 0.69, "PBE0-D3(BJ)": 0.58, "r²SCAN-D4": 0.43, "B2GP-PLYP-D3(BJ)": 0.69}, {"member": "e⁻ + Si(NH2)(NMe2)3 → Si(NMe2)3 + NH2⁻ (X = NH2, amido)", "ωB97M-V": 4.16, "PBE0-D3(BJ)": 3.99, "r²SCAN-D4": 3.86, "B2GP-PLYP-D3(BJ)": 4.04}, {"member": "e⁻ + Si(NMe2)4 → Si(NMe2)3 + NMe2⁻ (X = NMe2, dimethylamido)", "ωB97M-V": 3.85, "PBE0-D3(BJ)": 3.59, "r²SCAN-D4": 3.4, "B2GP-PLYP-D3(BJ)": 3.74}, {"member": "e⁻ + Si(NMe2)3(NEtMe) → Si(NMe2)3 + NEtMe⁻ (X = NEtMe, ethylmethylamido)", "ωB97M-V": 3.75, "PBE0-D3(BJ)": 3.49, "r²SCAN-D4": 3.29, "B2GP-PLYP-D3(BJ)": 3.63}, {"member": "e⁻ + Si(NMe2)3(OH) → Si(NMe2)3 + OH⁻ (X = OH, hydroxo)", "ωB97M-V": 4.09, "PBE0-D3(BJ)": 3.89, "r²SCAN-D4": 3.83, "B2GP-PLYP-D3(BJ)": 3.94}, {"member": "e⁻ + Si(NMe2)3(OMe) → Si(NMe2)3 + OCH3⁻ (X = OMe, methoxo)", "ωB97M-V": 3.77, "PBE0-D3(BJ)": 3.49, "r²SCAN-D4": 3.41, "B2GP-PLYP-D3(BJ)": 3.68}, {"member": "e⁻ + Si(NMe2)3(OEt) → Si(NMe2)3 + OEt⁻ (X = OEt, ethoxo)", "ωB97M-V": 3.68, "PBE0-D3(BJ)": 3.39, "r²SCAN-D4": 3.28, "B2GP-PLYP-D3(BJ)": 3.57}, {"member": "e⁻ + Si(NMe2)3(OiPr) → Si(NMe2)3 + OiPr⁻ (X = OiPr, isopropoxo)", "ωB97M-V": 3.63, "PBE0-D3(BJ)": 3.35, "r²SCAN-D4": 3.22, "B2GP-PLYP-D3(BJ)": 3.51}], "agreement": {"margin": 0.05, "all methods": {"on_each_member's_sign": {"agree": 15, "disagree": 0}, "on_each_pair's_order": {"agree": 92, "disagree": 2, "too_close_to_tell": 11}}, "PBE0-D3(BJ) against ωB97M-V": {"on_each_member's_sign": {"agree": 15, "disagree": 0}, "on_each_pair's_order": {"agree": 97, "disagree": 0, "too_close_to_tell": 8}, "mean_difference": -0.187, "mean_absolute_difference_as_percent_of_the_mean_size": 6.0, "mean_absolute_difference_in_changes_between_members_as_percent_of_their_mean_size": 7.0}, "r²SCAN-D4 against ωB97M-V": {"on_each_member's_sign": {"agree": 15, "disagree": 0}, "on_each_pair's_order": {"agree": 95, "disagree": 1, "too_close_to_tell": 9}, "mean_difference": -0.311, "mean_absolute_difference_as_percent_of_the_mean_size": 9.9, "mean_absolute_difference_in_changes_between_members_as_percent_of_their_mean_size": 7.7}, "B2GP-PLYP-D3(BJ) against ωB97M-V": {"on_each_member's_sign": {"agree": 15, "disagree": 0}, "on_each_pair's_order": {"agree": 96, "disagree": 0, "too_close_to_tell": 9}, "mean_difference": -0.0667, "mean_absolute_difference_as_percent_of_the_mean_size": 3.1, "mean_absolute_difference_in_changes_between_members_as_percent_of_their_mean_size": 6.9}}}, {"quantity": "the threshold at 0 K of dissociative ionisation, in eV", "methods_and_checks": ["A threshold is the least energy that an electron has to bring for the parts at rest, with no barrier or resonance calculated, and a negative one means that the step gives out energy. Single points in PySCF, in a triple-zeta basis with diffuse functions (quadruple zeta for CCSD(T)), on ωB97X-D3(BJ) structures, with a shared spin–orbit shift and, unless the value is vertical, zero-point energy. A member may never have been made. Each ion has the lowest form that any start reached. Other isomers weren't searched for, and may lie lower. The check that follows covers only the members that are marked as within it. On 16 measured thresholds of dissociative ionisation (of halomethanes, three hydrides and three carbonyls), ωB97M-V is off by a mean of 0.25 eV (2.1%), which passes the limit of 3% that was set beforehand, as do its trends."], "members": [{"member": "e⁻ + SiH(NMe2)3 → Si(NMe2)3⁺ + H + 2 e⁻ (X = H)", "ωB97M-V": 8.83, "PBE0-D3(BJ)": 8.77, "r²SCAN-D4": 8.77, "B2GP-PLYP-D3(BJ)": 8.72, "CCSD(T)": 8.84}, {"member": "e⁻ + SiMe(NMe2)3 → Si(NMe2)3⁺ + CH3 + 2 e⁻ (X = Me)", "ωB97M-V": 8.82, "PBE0-D3(BJ)": 8.76, "r²SCAN-D4": 8.58, "B2GP-PLYP-D3(BJ)": 8.66}, {"member": "e⁻ + SiEt(NMe2)3 → Si(NMe2)3⁺ + C2H5 + 2 e⁻ (X = Et)", "ωB97M-V": 8.62, "PBE0-D3(BJ)": 8.53, "r²SCAN-D4": 8.35, "B2GP-PLYP-D3(BJ)": 8.47}, {"member": "e⁻ + Si(GeH3)(NMe2)3 → Si(NMe2)3⁺ + GeH3 + 2 e⁻ (X = GeH3, germyl)", "ωB97M-V": 8.03, "PBE0-D3(BJ)": 8.11, "r²SCAN-D4": 7.98, "B2GP-PLYP-D3(BJ)": 8.07}, {"member": "e⁻ + SiF(NMe2)3 → Si(NMe2)3⁺ + F + 2 e⁻ (X = F)", "ωB97M-V": 11.86, "PBE0-D3(BJ)": 11.73, "r²SCAN-D4": 11.83, "B2GP-PLYP-D3(BJ)": 11.77}, {"member": "e⁻ + SiCl(NMe2)3 → Si(NMe2)3⁺ + Cl + 2 e⁻ (X = Cl)", "ωB97M-V": 9.99, "PBE0-D3(BJ)": 9.97, "r²SCAN-D4": 9.96, "B2GP-PLYP-D3(BJ)": 9.86}, {"member": "e⁻ + SiBr(NMe2)3 → Si(NMe2)3⁺ + Br + 2 e⁻ (X = Br)", "ωB97M-V": 9.19, "PBE0-D3(BJ)": 9.29, "r²SCAN-D4": 9.27, "B2GP-PLYP-D3(BJ)": 9.16}, {"member": "e⁻ + SiI(NMe2)3 → Si(NMe2)3⁺ + I + 2 e⁻ (X = I)", "ωB97M-V": 8.39, "PBE0-D3(BJ)": 8.54, "r²SCAN-D4": 8.45, "B2GP-PLYP-D3(BJ)": 8.41}, {"member": "e⁻ + Si(NH2)(NMe2)3 → Si(NMe2)3⁺ + NH2 + 2 e⁻ (X = NH2, amido)", "ωB97M-V": 9.61, "PBE0-D3(BJ)": 9.52, "r²SCAN-D4": 9.41, "B2GP-PLYP-D3(BJ)": 9.48}, {"member": "e⁻ + Si(NMe2)4 → Si(NMe2)3⁺ + NMe2 + 2 e⁻ (X = NMe2, dimethylamido)", "ωB97M-V": 9.09, "PBE0-D3(BJ)": 8.97, "r²SCAN-D4": 8.82, "B2GP-PLYP-D3(BJ)": 9.0}, {"member": "e⁻ + Si(NMe2)3(NEtMe) → Si(NMe2)3⁺ + NEtMe + 2 e⁻ (X = NEtMe, ethylmethylamido)", "ωB97M-V": 9.09, "PBE0-D3(BJ)": 8.96, "r²SCAN-D4": 8.81, "B2GP-PLYP-D3(BJ)": 9.0}, {"member": "e⁻ + Si(NMe2)3(OH) → Si(NMe2)3⁺ + OH + 2 e⁻ (X = OH, hydroxo)", "ωB97M-V": 10.57, "PBE0-D3(BJ)": 10.46, "r²SCAN-D4": 10.46, "B2GP-PLYP-D3(BJ)": 10.48}, {"member": "e⁻ + Si(NMe2)3(OMe) → Si(NMe2)3⁺ + OCH3 + 2 e⁻ (X = OMe, methoxo)", "ωB97M-V": 10.01, "PBE0-D3(BJ)": 9.85, "r²SCAN-D4": 9.81, "B2GP-PLYP-D3(BJ)": 9.98}, {"member": "e⁻ + Si(NMe2)3(OEt) → Si(NMe2)3⁺ + OEt + 2 e⁻ (X = OEt, ethoxo)", "note": "OEt keeps 1 imaginary mode, of up to 64i cm⁻¹, which pushing the atoms that way didn't remove.", "ωB97M-V": 10.0, "PBE0-D3(BJ)": 9.84, "r²SCAN-D4": 9.79, "B2GP-PLYP-D3(BJ)": 9.98}, {"member": "e⁻ + Si(NMe2)3(OiPr) → Si(NMe2)3⁺ + OiPr + 2 e⁻ (X = OiPr, isopropoxo)", "ωB97M-V": 10.13, "PBE0-D3(BJ)": 9.96, "r²SCAN-D4": 9.91, "B2GP-PLYP-D3(BJ)": 10.09}], "agreement": {"margin": 0.05, "all methods": {"on_each_member's_sign": {"agree": 15, "disagree": 0}, "on_each_pair's_order": {"agree": 96, "disagree": 3, "too_close_to_tell": 6}}, "PBE0-D3(BJ) against ωB97M-V": {"on_each_member's_sign": {"agree": 15, "disagree": 0}, "on_each_pair's_order": {"agree": 98, "disagree": 0, "too_close_to_tell": 7}, "mean_difference": -0.0647, "mean_absolute_difference_as_percent_of_the_mean_size": 1.1, "mean_absolute_difference_in_changes_between_members_as_percent_of_their_mean_size": 10.0}, "r²SCAN-D4 against ωB97M-V": {"on_each_member's_sign": {"agree": 15, "disagree": 0}, "on_each_pair's_order": {"agree": 96, "disagree": 1, "too_close_to_tell": 8}, "mean_difference": -0.135, "mean_absolute_difference_as_percent_of_the_mean_size": 1.6, "mean_absolute_difference_in_changes_between_members_as_percent_of_their_mean_size": 12.8}, "B2GP-PLYP-D3(BJ) against ωB97M-V": {"on_each_member's_sign": {"agree": 15, "disagree": 0}, "on_each_pair's_order": {"agree": 100, "disagree": 0, "too_close_to_tell": 5}, "mean_difference": -0.0733, "mean_absolute_difference_as_percent_of_the_mean_size": 0.9, "mean_absolute_difference_in_changes_between_members_as_percent_of_their_mean_size": 6.4}}}, {"quantity": "the threshold at 0 K of dissociative attachment, with the electron on what remains, in eV", "methods_and_checks": ["A threshold is the least energy that an electron has to bring for the parts at rest, with no barrier or resonance calculated, and a negative one means that the step gives out energy. Single points in PySCF, in a triple-zeta basis with diffuse functions (quadruple zeta for CCSD(T)), on ωB97X-D3(BJ) structures, with a shared spin–orbit shift and, unless the value is vertical, zero-point energy. A member may never have been made. Each ion has the lowest form that any start reached. Other isomers weren't searched for, and may lie lower. Thresholds of attachment aren't checked against measurements."], "members": [{"member": "e⁻ + SiH(NMe2)3 → Si(NMe2)3⁻ + H (X = H)", "ωB97M-V": 2.93, "PBE0-D3(BJ)": 2.89, "r²SCAN-D4": 2.89, "B2GP-PLYP-D3(BJ)": 2.99, "CCSD(T)": 2.94}, {"member": "e⁻ + SiMe(NMe2)3 → Si(NMe2)3⁻ + CH3 (X = Me)", "ωB97M-V": 2.91, "PBE0-D3(BJ)": 2.88, "r²SCAN-D4": 2.69, "B2GP-PLYP-D3(BJ)": 2.93}, {"member": "e⁻ + SiEt(NMe2)3 → Si(NMe2)3⁻ + C2H5 (X = Et)", "ωB97M-V": 2.71, "PBE0-D3(BJ)": 2.65, "r²SCAN-D4": 2.47, "B2GP-PLYP-D3(BJ)": 2.74}, {"member": "e⁻ + Si(GeH3)(NMe2)3 → Si(NMe2)3⁻ + GeH3 (X = GeH3, germyl)", "ωB97M-V": 2.13, "PBE0-D3(BJ)": 2.23, "r²SCAN-D4": 2.1, "B2GP-PLYP-D3(BJ)": 2.34}, {"member": "e⁻ + SiF(NMe2)3 → Si(NMe2)3⁻ + F (X = F)", "ωB97M-V": 5.95, "PBE0-D3(BJ)": 5.85, "r²SCAN-D4": 5.95, "B2GP-PLYP-D3(BJ)": 6.04}, {"member": "e⁻ + SiCl(NMe2)3 → Si(NMe2)3⁻ + Cl (X = Cl)", "ωB97M-V": 4.09, "PBE0-D3(BJ)": 4.09, "r²SCAN-D4": 4.07, "B2GP-PLYP-D3(BJ)": 4.13}, {"member": "e⁻ + SiBr(NMe2)3 → Si(NMe2)3⁻ + Br (X = Br)", "ωB97M-V": 3.29, "PBE0-D3(BJ)": 3.41, "r²SCAN-D4": 3.38, "B2GP-PLYP-D3(BJ)": 3.43}, {"member": "e⁻ + SiI(NMe2)3 → Si(NMe2)3⁻ + I (X = I)", "ωB97M-V": 2.48, "PBE0-D3(BJ)": 2.66, "r²SCAN-D4": 2.57, "B2GP-PLYP-D3(BJ)": 2.68}, {"member": "e⁻ + Si(NH2)(NMe2)3 → Si(NMe2)3⁻ + NH2 (X = NH2, amido)", "ωB97M-V": 3.7, "PBE0-D3(BJ)": 3.64, "r²SCAN-D4": 3.52, "B2GP-PLYP-D3(BJ)": 3.75}, {"member": "e⁻ + Si(NMe2)4 → Si(NMe2)3⁻ + NMe2 (X = NMe2, dimethylamido)", "ωB97M-V": 3.18, "PBE0-D3(BJ)": 3.09, "r²SCAN-D4": 2.94, "B2GP-PLYP-D3(BJ)": 3.27}, {"member": "e⁻ + Si(NMe2)3(NEtMe) → Si(NMe2)3⁻ + NEtMe (X = NEtMe, ethylmethylamido)", "ωB97M-V": 3.19, "PBE0-D3(BJ)": 3.08, "r²SCAN-D4": 2.93, "B2GP-PLYP-D3(BJ)": 3.27}, {"member": "e⁻ + Si(NMe2)3(OH) → Si(NMe2)3⁻ + OH (X = OH, hydroxo)", "ωB97M-V": 4.66, "PBE0-D3(BJ)": 4.58, "r²SCAN-D4": 4.57, "B2GP-PLYP-D3(BJ)": 4.75}, {"member": "e⁻ + Si(NMe2)3(OMe) → Si(NMe2)3⁻ + OCH3 (X = OMe, methoxo)", "ωB97M-V": 4.11, "PBE0-D3(BJ)": 3.97, "r²SCAN-D4": 3.93, "B2GP-PLYP-D3(BJ)": 4.25}, {"member": "e⁻ + Si(NMe2)3(OEt) → Si(NMe2)3⁻ + OEt (X = OEt, ethoxo)", "note": "OEt keeps 1 imaginary mode, of up to 64i cm⁻¹, which pushing the atoms that way didn't remove.", "ωB97M-V": 4.1, "PBE0-D3(BJ)": 3.96, "r²SCAN-D4": 3.91, "B2GP-PLYP-D3(BJ)": 4.25}, {"member": "e⁻ + Si(NMe2)3(OiPr) → Si(NMe2)3⁻ + OiPr (X = OiPr, isopropoxo)", "ωB97M-V": 4.22, "PBE0-D3(BJ)": 4.08, "r²SCAN-D4": 4.03, "B2GP-PLYP-D3(BJ)": 4.36}], "agreement": {"margin": 0.05, "all methods": {"on_each_member's_sign": {"agree": 15, "disagree": 0}, "on_each_pair's_order": {"agree": 96, "disagree": 3, "too_close_to_tell": 6}}, "PBE0-D3(BJ) against ωB97M-V": {"on_each_member's_sign": {"agree": 15, "disagree": 0}, "on_each_pair's_order": {"agree": 98, "disagree": 0, "too_close_to_tell": 7}, "mean_difference": -0.0393, "mean_absolute_difference_as_percent_of_the_mean_size": 2.6, "mean_absolute_difference_in_changes_between_members_as_percent_of_their_mean_size": 9.9}, "r²SCAN-D4 against ωB97M-V": {"on_each_member's_sign": {"agree": 15, "disagree": 0}, "on_each_pair's_order": {"agree": 96, "disagree": 1, "too_close_to_tell": 8}, "mean_difference": -0.113, "mean_absolute_difference_as_percent_of_the_mean_size": 3.8, "mean_absolute_difference_in_changes_between_members_as_percent_of_their_mean_size": 12.6}, "B2GP-PLYP-D3(BJ) against ωB97M-V": {"on_each_member's_sign": {"agree": 15, "disagree": 0}, "on_each_pair's_order": {"agree": 100, "disagree": 0, "too_close_to_tell": 5}, "mean_difference": 0.102, "mean_absolute_difference_as_percent_of_the_mean_size": 2.9, "mean_absolute_difference_in_changes_between_members_as_percent_of_their_mean_size": 6.2}}}]}